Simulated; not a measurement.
{"formula": "ZnMnCr4Se8", "space_group": "F-43m", "property": "lattice thermal conductivity", "of": {"temperature_K": 600}, "method": {"name": "the phonons' Boltzmann equation with three-phonon, four-phonon and isotope scattering but none by spins, and wave-like tunnelling between branches, on forces from r²SCAN", "program": "The DFT code, phono3py 4.13 and FourPhonon 1.3, with our own scripts for the force constants", "known_error": "In our test of r²SCAN near 300 K on 44 crystals that are bonded in three dimensions, it lay typically 13% above single crystals' measured values and 50% above polycrystals', and one in ten was off by a factor of 2. None of those was a metal or a magnet, or held hydrogen."}, "notes": ["The crystal is taken as perfectly ordered, and any mixing of its elements on one kind of site, as in a solid solution, would usually lower the conductivity, and greatly if their masses differ widely.", "The conductivity is a mean over directions, for the perfect lattice as it is at 0 K, whether or not that survives to this temperature.", "The force constants were fitted to the forces in 56 randomly displaced supercells, with Born charges found by perturbation theory with PBEsol+U, on the crystal as relaxed in that, with a U of 2.8 eV on Cr and 3.9 eV on Mn.", "The forces are those of the ferromagnetic state that was calculated, at 0 K. Heat that the spins carry is left out, and so is their scattering of phonons. That scattering would lower the lattice's part, above all where the spins are disordered. In our test at 300 K, MnF₂, MnO and MnTe, and NiO and Fe₂O₃ with a U, came out at 0.7 to 1.4 times their measured conductivities, but Cr₂O₃ at 3.4 times.", "The strongest bonds set the cubic forces' share, which says little of a loosely held atom.", "The carriers' medians are weighted by the heat that each mode carries, and that of the free path needn't be the product of the other two. These medians follow whichever modes still carry the heat, so more scattering can raise them.", "Branches are counted from the lowest at each wavevector.", "The phonons' mesh has 729 wavevectors, and a listed mode's share of the heat is that of all its equivalent wavevectors together. The modes nearest Γ also stand for the longer waves that the mesh misses, so their shares, and those of the lowest frequencies, depend on the mesh.", "Tunnelling between branches is in the conductivity, and is left out of the shares of the heat and of the medians.", "An element's sites are numbered in the order in which the structure lists them.", "The heat capacity and the diffusivity too are the vibrations' alone.", "Wavevectors q are in the reciprocal axes of the conventional cell.", "The remaining notes are on the crystal's structure and ground state.", "r²SCAN can choose the wrong magnetic order, or give one to a crystal that really has none."], "caution": "The crystal's structure or ground state is in some doubt; see the notes after the results.", "structure": {"cell": {"a": 10.598}, "sites": [["Zn", "4a", 0, 0, 0], ["Mn", "4c", 0.25, 0.25, 0.25], ["Cr", "16e", 0.6251, 0.6251, 0.6251], ["Se", "16e", 0.3857, 0.3857, 0.3857], ["Se", "16e", 0.8656, 0.8656, 0.8656]], "relaxed_in": "r²SCAN", "starting_structure": "a guess, made by putting other elements into another crystal's structure, and relaxing or resizing it with learned potentials"}, "values": {"conductivity_W_per_m_K": 5.2, "isotopically_pure_conductivity_W_per_m_K": 5.3, "conductivity_in_100_nm_grains_W_per_m_K": 3.0, "frequency_below_which_heat_is_carried_in_100_nm_grains_cm-1": {"50%": 56, "90%": 123}, "percent_of_heat_by_the_lowest_three_branches_in_100_nm_grains": 77, "lattice_thermal_diffusivity_mm2_per_s": 2.7, "isochoric_heat_capacity_MJ_per_m3_K": 1.92, "heat_carriers": {"median_free_path_nm": 60, "median_speed_km_per_s": 2.4, "median_lifetime_ps": 18, "percent_of_heat_capacity_that_carries_half_the_heat": 0.74}, "frequency_below_which_heat_is_carried_cm-1": {"50%": 46, "90%": 96}, "percent_of_heat_by_frequency_cm-1": {"0 to 20": 16, "20 to 40": 27, "40 to 60": 27, "60 to 80": 16, "80 to 100": 4, "100 to 120": 3, "120 to 140": 2, "over 140": 4}, "percent_of_heat_by_branch": {"1": 25, "2": 36, "3": 26, "4": 1, "5": 2, "6": 1, "7 to 42": 9}, "modes_that_carry_the_most_heat": [{"branch": 3, "at": "q = (1/9, 1/9, 1/9)", "equivalent_wavevectors": 8, "frequency_cm-1": 30, "speed_km_per_s": 4.9, "lifetime_ps": 64, "percent_of_heat": 8.3}, {"branch": 2, "at": "q = (1/9, 1/9, 1/9)", "equivalent_wavevectors": 8, "frequency_cm-1": 14, "speed_km_per_s": 2.3, "lifetime_ps": 140, "percent_of_heat": 4.2}, {"branch": 1, "at": "q = (1/9, 1/9, 1/9)", "equivalent_wavevectors": 8, "frequency_cm-1": 14, "speed_km_per_s": 2.3, "lifetime_ps": 140, "percent_of_heat": 4.2}, {"branch": 2, "at": "q = (2/9, 0, 0)", "equivalent_wavevectors": 6, "frequency_cm-1": 19, "speed_km_per_s": 2.6, "lifetime_ps": 140, "percent_of_heat": 3.9}, {"branch": 1, "at": "q = (2/9, 0, 0)", "equivalent_wavevectors": 6, "frequency_cm-1": 19, "speed_km_per_s": 2.6, "lifetime_ps": 140, "percent_of_heat": 3.9}, {"branch": 2, "at": "q = (1/3, 1/9, 1/9)", "equivalent_wavevectors": 24, "frequency_cm-1": 30, "speed_km_per_s": 2.4, "lifetime_ps": 52, "percent_of_heat": 3.6}, {"branch": 3, "at": "q = (1/3, 1/9, 1/9)", "equivalent_wavevectors": 24, "frequency_cm-1": 53, "speed_km_per_s": 4.4, "lifetime_ps": 16, "percent_of_heat": 3.5}, {"branch": 2, "at": "q = (2/9, 2/9, 0)", "equivalent_wavevectors": 12, "frequency_cm-1": 27, "speed_km_per_s": 2.7, "lifetime_ps": 71, "percent_of_heat": 3.3}], "heat_capacity_weighted_anharmonic_linewidth_percent_of_frequency": 1.6, "cubic_forces_at_classical_thermal_displacements_percent_of_harmonic": 24, "four_phonon_percent_of_heat_carrying_phonons_scattering": 9, "tunnelling_percent_of_conductivity": 5}, "ground_state": {"method": "r²SCAN", "program": "dft", "energy_above_hull_meV_per_atom": 0, "magnetic_order": "ferromagnetic"}, "notes_on_the_results": {"notes": ["The conductivity would be 11% higher without four-phonon scattering, and 1% lower in the relaxation-time approximation.", "Our own correction for the longest sound waves, which phono3py's mesh samples poorly, gives 13% of the conductivity.", "The grains' walls are taken to scatter every phonon. The conductivity in grains includes 0.24 W/(m K) of tunnelling, which was calculated again with the walls' scattering added to the modes' widths.", "Tunnelling isn't calculated again for the mean values without four-phonon scattering and with one isotope of each element, but is held at 0.25 W/(m K).", "By the fitted force constants, the lowest optical mode at Γ is 95 cm⁻¹, with 74% of its kinetic energy on Se (41% on Se1 and 33% on Se2) and 26% on Cr; and the lowest mode of the waves that double the cell, at L, is 51 cm⁻¹, moving the atoms mostly across the wavevector, with 69% of its kinetic energy on Se (37% on Se1 and 32% on Se2) and 22% on Cr. A mode can be low because its atoms are heavy, so these shares needn't show which atom is held most loosely.", "A separate calculation of its harmonic spectrum, by frozen waves, found no imaginary mode at its own wavevectors.", "The remaining notes are on the crystal's structure and ground state.", "The gap depends on the magnetic order: on the k-points of the final runs in r²SCAN, an order with opposed spins at +9.5 meV per Mn or Cr atom has a gap about 0.4 eV wider than the given order's.", "Without a U, the gap in r²SCAN of a compound with moments on an open d shell can be several times too narrow."]}, "run_times": {"this_property": ["Drawing of randomly displaced supercells: 1 s on 4 vCPUs (AMD EPYC).", "r²SCAN single point, 60 runs (spin-polarised): from 22 s (42 atoms, 9 k-points) to 1.7 min (70 atoms, 12 k-points) on 16 vCPUs (AMD EPYC), summing to 52 min.", "PBEsol+U single point, 14 runs (14 atoms, spin-polarised): from 5 s (16 k-points, light settings) to 21 s (3×3×3 k-mesh) on 4 vCPUs (AMD EPYC), summing to 3.1 min.", "PBEsol+U search for the lowest filling of the orbitals, 2 runs (14 atoms, 2×2×2 k-mesh, spin-polarised, light settings): 5 to 11 s each on 4 vCPUs (AMD EPYC).", "PBEsol+U relaxation (14 atoms, 4×4×4 k-mesh, spin-polarised, 5 steps): 22 s on 4 vCPUs (AMD EPYC).", "PBEsol+U single point with band energies, 3 runs (14 atoms, 5×5×5 k-mesh, spin-polarised): from 15 s (bands at 6 k-points) to 34 s (bands at 33 k-points) on 4 vCPUs (AMD EPYC), summing to 73 s.", "PBEsol+U DFPT permittivity and Born charges with their ground state (14 atoms, 5×5×5 k-mesh, further k-points of its own for the field's response, spin-polarised): 48 s on 16 vCPUs (AMD EPYC).", "phono3py and FourPhonon, phonon Boltzmann transport with three-phonon scattering and randomly sampled four-phonon processes, after a fit of force constants to given forces (14 atoms, 729 three-phonon q-points): 80 s on 16 vCPUs (Intel Xeon).", "Together these used 15 vCPU-hours."]}}